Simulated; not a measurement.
{"formula": "RbH2PO4", "space_group": "I-42d", "property": "the elastic constants, and the bulk, shear and Young's moduli", "method": {"name": "small strains, starting from the crystal as relaxed in r²SCAN", "program": "our DFT code", "run_in": "r²SCAN", "as_run": ["Our DFT code strained the relaxed crystal, in r²SCAN."], "in_general": "The cell is strained slightly along each independent direction, its atoms are relaxed, and the elastic constants are read from the stresses, in the ground state's own method and magnetic order. The moduli are Hill's means for a dense polycrystal at 0 K. They say how a perfect crystal gives at first, and nothing of when it yields or breaks. Our DFT code, VASP or ABINIT gives the forces and stresses, and our own scripts fit the constants to them. Outside our DFT code they also relax the atoms, and they correct VASP's stress for its cutoff.", "caveats": ["In the real crystal, the H of each of the shortest hydrogen bonds lies in one of two places at random. Here it lies midway between them."]}, "notes": ["Our DFT code strained the relaxed crystal, in r²SCAN."], "caution": "Some of these results are doubtful; see the notes after them.", "values": {"bulk_modulus_in_GPa": null, "shear_modulus_in_GPa": null, "Young's_modulus_in_GPa": null}, "structure": {"cell": {"a": 7.566, "c": 7.267}, "sites": [["Rb", "4a", 0, 0, 0], ["H", "8d", 0.3641, 0.25, 0.125], ["P", "4b", 0, 0, 0.5], ["O", "16e", 0.0916, 0.6404, 0.8711]], "relaxed_in": "r²SCAN", "starting_structure": "a calculated one from the Materials Project"}, "notes_on_the_results": {"notes": ["Stiffness: a strain of about 1% moves atoms by up to 0.24 Å, and that cell ends about 10 meV per atom below the relaxed crystal. So the crystal is unstable, or only a small barrier keeps it from a lower structure, and there are no reliable elastic constants. Atoms of the site H move furthest, one of them roughly along b, under the strain ε₃ = +1%, ε₆ = −1.5% (x along a and y in the plane of a and b).", "A linear fit to the stresses all the same gives, in GPa, C₁₁ = 78.8, C₁₂ = −10.1, C₁₃ = 17.3, C₃₃ = 57.1, C₄₄ = 9.8, C₆₆ = 6.7 (atoms relaxed under strains of about 1%, x along a and y in the plane of a and b). Hill's mean of those gives a bulk modulus of 29.2 GPa and a shear modulus of 14.8 GPa. These numbers may be far off, and don't count as results.", "That fit includes the lower structure's stress, so its numbers aren't this crystal's."]}, "run_times": {"this_calculation": ["Our DFT code, r²SCAN relaxation in a fixed cell for the elastic constants, 4 runs (16 atoms, 5×5×5 k-mesh): from 52 s (16 steps) to 2.8 min (19 steps) on 16 vCPUs, summing to 6.7 min."]}}